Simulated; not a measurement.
{"series": "recombinative desorption, as the face changes (reaction: H* + H* → H₂(g); crystal: 4H-SiC; cover of the other sites: H)", "what_changes": "the face", "about": "These values are gathered from the members' own records, and the series may have further members that aren't given here. A pair of members is compared in the methods that have both. The methods disagree on it if two put it in opposite orders, each by more than any stated margin, and it's otherwise too close to tell if one is within that margin. Signs are counted likewise. A percentage is null where the mean size is within the margin. Agreement between methods doesn't show that they're right.", "quantities": [{"quantity": "the barrier from the lowest earlier minimum on the surface to the saddle, in eV", "methods_and_checks": ["Plane-wave PAW DFT on slabs in the DFT code, with no zero-point terms. A learned potential proposed the structures, r²SCAN+rVV10 converged them, and any other method is a single point on those. This sort of step missed our check against measurements. Against 6 measured barriers to the desorption of H₂ from Si, Ge and diamond, and of HCl and HBr from Ge, with zero-point terms added and the lowest of our mechanisms for each, r²SCAN+rVV10 was off by 0.33 eV on average (15% of their mean size), and too high in 4. On the same structures the error was 0.34 eV (15%) in HSE06-D3(BJ), 0.43 eV (19%) in rev-vdW-DF2, 0.49 eV (21%) in RPBE. Of 8 differences over 0.3 eV between those cases, r²SCAN+rVV10 had the right sign in 8, and was off by 0.63 eV (39%) on average. Most of the references rest on desorption peaks with an assumed prefactor, and are uncertain by about 15%. The largest misses, on diamond, are each for one mechanism. RPBE has no dispersion term, so can put a state that dispersion binds, as it does a large adsorbed molecule, far too high. The methods' agreement is therefore also counted without it."], "members": [{"member": "(000-1) with bilayer steps, at two neighbouring atoms of a step's edge (Si–H and Si–H)", "note": "Its own record lists a doubt.", "r²SCAN+rVV10": 3.14, "HSE06-D3(BJ)": 3.29, "rev-vdW-DF2": 2.96, "RPBE": 2.91, "ωB97M-V": 3.66}, {"member": "(000-1), at two neighbouring top atoms (C–H and C–H)", "note": "Its own record lists a doubt.", "r²SCAN+rVV10": 4.51, "HSE06-D3(BJ)": 4.72, "rev-vdW-DF2": 4.26, "RPBE": 4.35, "ωB97M-V": 5.13}, {"member": "(0001) with bilayer steps, at two neighbouring atoms of a step's edge (C–H and C–H)", "note": "Only a part of the step has a saddle."}, {"member": "(0001), at two neighbouring top atoms (Si–H and Si–H)", "note": "Its own record lists a doubt.", "r²SCAN+rVV10": 3.16, "HSE06-D3(BJ)": 3.32, "rev-vdW-DF2": 3.07, "RPBE": 2.96, "ωB97M-V": 3.63}, {"member": "(11-20), at two bonded surface atoms (Si–H and C–H)", "r²SCAN+rVV10": 3.48, "HSE06-D3(BJ)": 3.52, "rev-vdW-DF2": 3.37, "RPBE": 3.35, "ωB97M-V": 3.7}], "agreement": {"margin": 0.03, "all methods but RPBE": {"on_each_member's_sign": {"agree": 4, "disagree": 0}, "on_each_pair's_order": {"agree": 5, "disagree": 0, "too_close_to_tell": 1}}, "all methods": {"on_each_member's_sign": {"agree": 4, "disagree": 0}, "on_each_pair's_order": {"agree": 5, "disagree": 0, "too_close_to_tell": 1}}, "HSE06-D3(BJ) against r²SCAN+rVV10": {"on_each_member's_sign": {"agree": 4, "disagree": 0}, "on_each_pair's_order": {"agree": 5, "disagree": 0, "too_close_to_tell": 1}, "mean_difference": 0.14, "mean_absolute_difference_as_percent_of_the_mean_size": 3.9, "mean_absolute_difference_in_changes_between_members_as_percent_of_their_mean_size": 11.7}, "rev-vdW-DF2 against r²SCAN+rVV10": {"on_each_member's_sign": {"agree": 4, "disagree": 0}, "on_each_pair's_order": {"agree": 5, "disagree": 0, "too_close_to_tell": 1}, "mean_difference": -0.158, "mean_absolute_difference_as_percent_of_the_mean_size": 4.4, "mean_absolute_difference_in_changes_between_members_as_percent_of_their_mean_size": 12.4}, "ωB97M-V against r²SCAN+rVV10": {"on_each_member's_sign": {"agree": 4, "disagree": 0}, "on_each_pair's_order": {"agree": 5, "disagree": 0, "too_close_to_tell": 1}, "mean_difference": 0.458, "mean_absolute_difference_as_percent_of_the_mean_size": 12.8, "mean_absolute_difference_in_changes_between_members_as_percent_of_their_mean_size": 28.2}, "RPBE against r²SCAN+rVV10": {"on_each_member's_sign": {"agree": 4, "disagree": 0}, "on_each_pair's_order": {"agree": 5, "disagree": 0, "too_close_to_tell": 1}, "mean_difference": -0.18, "mean_absolute_difference_as_percent_of_the_mean_size": 5.0, "mean_absolute_difference_in_changes_between_members_as_percent_of_their_mean_size": 7.7}}}, {"quantity": "the largest rise on the whole way from the reactants to the products, any desorption included, in eV", "methods_and_checks": ["Plane-wave PAW DFT on slabs in the DFT code, with no zero-point terms. A learned potential proposed the structures, r²SCAN+rVV10 converged them, and any other method is a single point on those. This sort of step missed our check against measurements. Against 6 measured barriers to the desorption of H₂ from Si, Ge and diamond, and of HCl and HBr from Ge, with zero-point terms added and the lowest of our mechanisms for each, r²SCAN+rVV10 was off by 0.33 eV on average (15% of their mean size), and too high in 4. On the same structures the error was 0.34 eV (15%) in HSE06-D3(BJ), 0.43 eV (19%) in rev-vdW-DF2, 0.49 eV (21%) in RPBE. Of 8 differences over 0.3 eV between those cases, r²SCAN+rVV10 had the right sign in 8, and was off by 0.63 eV (39%) on average. Most of the references rest on desorption peaks with an assumed prefactor, and are uncertain by about 15%. The largest misses, on diamond, are each for one mechanism. RPBE has no dispersion term, so can put a state that dispersion binds, as it does a large adsorbed molecule, far too high. The methods' agreement is therefore also counted without it."], "members": [{"member": "(000-1) with bilayer steps, at two neighbouring atoms of a step's edge (Si–H and Si–H)", "note": "Its own record lists a doubt.", "r²SCAN+rVV10": 3.14, "HSE06-D3(BJ)": 3.32, "rev-vdW-DF2": 3.07, "RPBE": 2.91, "ωB97M-V": 3.66}, {"member": "(000-1), at two neighbouring top atoms (C–H and C–H)", "note": "Its own record lists a doubt.", "r²SCAN+rVV10": 4.51, "HSE06-D3(BJ)": 4.72, "rev-vdW-DF2": 4.26, "RPBE": 4.35, "ωB97M-V": 5.13}, {"member": "(0001) with bilayer steps, at two neighbouring atoms of a step's edge (C–H and C–H)", "note": "Its own record lists a doubt. One of its bonds parts where no saddle was located, so its value may be too low.", "r²SCAN+rVV10": 4.53, "HSE06-D3(BJ)": 4.75, "rev-vdW-DF2": 4.55, "RPBE": 4.51, "ωB97M-V": 5.11}, {"member": "(0001), at two neighbouring top atoms (Si–H and Si–H)", "note": "Its own record lists a doubt.", "r²SCAN+rVV10": 3.17, "HSE06-D3(BJ)": 3.36, "rev-vdW-DF2": 3.13, "RPBE": 2.96, "ωB97M-V": 3.65}, {"member": "(11-20), at two bonded surface atoms (Si–H and C–H)", "r²SCAN+rVV10": 3.48, "HSE06-D3(BJ)": 3.52, "rev-vdW-DF2": 3.37, "RPBE": 3.35, "ωB97M-V": 3.7}], "agreement": {"margin": 0.03, "all methods but RPBE": {"on_each_member's_sign": {"agree": 5, "disagree": 0}, "on_each_pair's_order": {"agree": 8, "disagree": 0, "too_close_to_tell": 2}}, "all methods": {"on_each_member's_sign": {"agree": 5, "disagree": 0}, "on_each_pair's_order": {"agree": 8, "disagree": 0, "too_close_to_tell": 2}}, "HSE06-D3(BJ) against r²SCAN+rVV10": {"on_each_member's_sign": {"agree": 5, "disagree": 0}, "on_each_pair's_order": {"agree": 8, "disagree": 0, "too_close_to_tell": 2}, "mean_difference": 0.168, "mean_absolute_difference_as_percent_of_the_mean_size": 4.5, "mean_absolute_difference_in_changes_between_members_as_percent_of_their_mean_size": 9.5}, "rev-vdW-DF2 against r²SCAN+rVV10": {"on_each_member's_sign": {"agree": 5, "disagree": 0}, "on_each_pair's_order": {"agree": 8, "disagree": 0, "too_close_to_tell": 2}, "mean_difference": -0.09, "mean_absolute_difference_as_percent_of_the_mean_size": 2.6, "mean_absolute_difference_in_changes_between_members_as_percent_of_their_mean_size": 14.8}, "ωB97M-V against r²SCAN+rVV10": {"on_each_member's_sign": {"agree": 5, "disagree": 0}, "on_each_pair's_order": {"agree": 8, "disagree": 0, "too_close_to_tell": 2}, "mean_difference": 0.484, "mean_absolute_difference_as_percent_of_the_mean_size": 12.9, "mean_absolute_difference_in_changes_between_members_as_percent_of_their_mean_size": 21.8}, "RPBE against r²SCAN+rVV10": {"on_each_member's_sign": {"agree": 5, "disagree": 0}, "on_each_pair's_order": {"agree": 8, "disagree": 0, "too_close_to_tell": 2}, "mean_difference": -0.15, "mean_absolute_difference_as_percent_of_the_mean_size": 4.0, "mean_absolute_difference_in_changes_between_members_as_percent_of_their_mean_size": 12.1}}}, {"quantity": "the reaction energy, in eV", "methods_and_checks": ["Plane-wave PAW DFT on slabs in the DFT code, with no zero-point terms. A learned potential proposed the structures, r²SCAN+rVV10 converged them, and any other method is a single point on those. This sort of step missed our check against measurements. Against 6 measured barriers to the desorption of H₂ from Si, Ge and diamond, and of HCl and HBr from Ge, with zero-point terms added and the lowest of our mechanisms for each, r²SCAN+rVV10 was off by 0.33 eV on average (15% of their mean size), and too high in 4. On the same structures the error was 0.34 eV (15%) in HSE06-D3(BJ), 0.43 eV (19%) in rev-vdW-DF2, 0.49 eV (21%) in RPBE. Of 8 differences over 0.3 eV between those cases, r²SCAN+rVV10 had the right sign in 8, and was off by 0.63 eV (39%) on average. Most of the references rest on desorption peaks with an assumed prefactor, and are uncertain by about 15%. The largest misses, on diamond, are each for one mechanism. RPBE has no dispersion term, so can put a state that dispersion binds, as it does a large adsorbed molecule, far too high. The methods' agreement is therefore also counted without it."], "members": [{"member": "(000-1) with bilayer steps, at two neighbouring atoms of a step's edge (Si–H and Si–H)", "note": "Its own record lists a doubt. The program warned of one of its states in RPBE.", "r²SCAN+rVV10": 3.12, "HSE06-D3(BJ)": 3.32, "rev-vdW-DF2": 3.07, "RPBE": 2.79, "ωB97M-V": 3.63}, {"member": "(000-1), at two neighbouring top atoms (C–H and C–H)", "note": "Its own record lists a doubt.", "r²SCAN+rVV10": 4.14, "HSE06-D3(BJ)": 4.39, "rev-vdW-DF2": 4.18, "RPBE": 3.93, "ωB97M-V": 4.63}, {"member": "(0001) with bilayer steps, at two neighbouring atoms of a step's edge (C–H and C–H)", "note": "Its own record lists a doubt.", "r²SCAN+rVV10": 4.16, "HSE06-D3(BJ)": 4.44, "rev-vdW-DF2": 4.21, "RPBE": 3.93, "ωB97M-V": 4.65}, {"member": "(0001), at two neighbouring top atoms (Si–H and Si–H)", "note": "Its own record lists a doubt.", "r²SCAN+rVV10": 3.17, "HSE06-D3(BJ)": 3.36, "rev-vdW-DF2": 3.13, "RPBE": 2.85, "ωB97M-V": 3.65}, {"member": "(11-20), at two bonded surface atoms (Si–H and C–H)", "r²SCAN+rVV10": 3.05, "HSE06-D3(BJ)": 3.15, "rev-vdW-DF2": 2.86, "RPBE": 2.62, "ωB97M-V": 3.17}], "agreement": {"margin": 0.03, "all methods but RPBE": {"on_each_member's_sign": {"agree": 5, "disagree": 0}, "on_each_pair's_order": {"agree": 8, "disagree": 0, "too_close_to_tell": 2}}, "all methods": {"on_each_member's_sign": {"agree": 5, "disagree": 0}, "on_each_pair's_order": {"agree": 8, "disagree": 0, "too_close_to_tell": 2}}, "HSE06-D3(BJ) against r²SCAN+rVV10": {"on_each_member's_sign": {"agree": 5, "disagree": 0}, "on_each_pair's_order": {"agree": 9, "disagree": 0, "too_close_to_tell": 1}, "mean_difference": 0.204, "mean_absolute_difference_as_percent_of_the_mean_size": 5.8, "mean_absolute_difference_in_changes_between_members_as_percent_of_their_mean_size": 13.0}, "rev-vdW-DF2 against r²SCAN+rVV10": {"on_each_member's_sign": {"agree": 5, "disagree": 0}, "on_each_pair's_order": {"agree": 9, "disagree": 0, "too_close_to_tell": 1}, "mean_difference": -0.038, "mean_absolute_difference_as_percent_of_the_mean_size": 2.1, "mean_absolute_difference_in_changes_between_members_as_percent_of_their_mean_size": 17.6}, "ωB97M-V against r²SCAN+rVV10": {"on_each_member's_sign": {"agree": 5, "disagree": 0}, "on_each_pair's_order": {"agree": 8, "disagree": 0, "too_close_to_tell": 2}, "mean_difference": 0.418, "mean_absolute_difference_as_percent_of_the_mean_size": 11.8, "mean_absolute_difference_in_changes_between_members_as_percent_of_their_mean_size": 24.4}, "RPBE against r²SCAN+rVV10": {"on_each_member's_sign": {"agree": 5, "disagree": 0}, "on_each_pair's_order": {"agree": 9, "disagree": 0, "too_close_to_tell": 1}, "mean_difference": -0.304, "mean_absolute_difference_as_percent_of_the_mean_size": 8.6, "mean_absolute_difference_in_changes_between_members_as_percent_of_their_mean_size": 16.7}}}]}